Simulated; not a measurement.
{"fragment": "H2", "formula": "H2", "covered_by": "PhEt*, 2 in the cell, or 1.3 a nm²", "abbreviations": {"PhEt": "ethylbenzene, C8H10"}, "face": "Ru(0001)", "about": "Part of a network of reactions for the thermal atomic layer deposition of Ru on itself. The slab was cut from the crystal at rev-vdW-DF2's lattice (a = 2.711, c = 4.276 Å), and is 6.4 Å thick, with its lowest 50% of atoms held. In rev-vdW-DF2's tests of this slab with Cl, CO and an adatom, a finer k-mesh than the energies' moved an energy of adsorption by up to 0.01 eV (0.5%), a wider cell (where the site was the same) by 0.01 eV (0.6%), and more held layers by 0.07 eV (3.3%), where the percentages are of those energies' mean size.", "method": "Plane-wave PAW DFT in our DFT code. rev-vdW-DF2 made the structures and vibrations, from starts that learned potentials proposed, and r²SCAN+rVV10, optB88-vdW and RPBE are single points on those structures. optB88-vdW is close kin to rev-vdW-DF2, so their agreement shows little. RPBE has no dispersion, so it binds large fragments too weakly, to the slab and to each other. A star marks what is adsorbed. Energies are electronic, with no zero-point energy unless they say so. PET-MAD ran with D3 dispersion. The slab is Ru100, with its lowest 50 atoms held, in a cell of 1.59 nm² by 25 Å, with a dipole correction. Its k-mesh is 2×2 shifted for structures and 3×3 shifted for energies, which are extrapolated from a Gaussian smearing of 0.2 eV. Each energy had a search for lower electronic states. rev-vdW-DF2's also tested for a magnet, and the other methods have spin only where it found one. In a bond or a structure the slab's atoms are marked (s) and the layer's (l), and z is from the slab's highest atom under the layer alone. Atoms count as bonded within 1.22 times the sum of their covalent radii plus 0.1 Å, and hollows of different stacking aren't told apart. Wavenumbers are with the slab held still, so by the reduced mass the stretch of a bond to one of its atoms is too low, by up to about half where that atom is much the lighter. The layer is held still too, so the stretch of a heavy atom's bond to one of its light atoms can be several times too low. The layer's copies are spectators, and whatever the equation names is added to them. Every structure has that same count, which stay whole on the slab but are arranged anew, and its energy is taken against the layer alone, as its own search arranged it, which needn't be the lowest way. What is added can squeeze the spectators into the rest of a small cell, which can cost more than on a wide face at this coverage. Only a metal atom that is added, bare or in a complex, may bond to spectators, and not if one of its ligands is their like. Any other bond to one counts as another species, and so as another step. Whether such a layer would form, or last at a process's temperature, isn't tested here.", "the_layer_alone_in_rev-vdW-DF2": {"copies_by_their_bonds": {"C to 1 Ru (×5)": 2}}, "known_errors": ["Against 9 binding energies of H, O and small molecules on Ru, Rh and Ir, derived from measurements, the mean absolute error was 0.33 eV (29% of the mean size) in rev-vdW-DF2, 0.49 (43%) in r²SCAN+rVV10, 0.33 (29%) in optB88-vdW and 0.29 (25%) in RPBE. In rev-vdW-DF2, all of them were too strong. RPBE's error is mostly that of NH₃ and two alkanes, which it binds too weakly or not at all. In rev-vdW-DF2, 7 differences between them of over 0.2 eV (0.61 on average) were 25% off, and 100% had the right sign. So rev-vdW-DF2 missed our pass mark (0.2 eV and 25%, with differences under 50% off and 85% right in sign). Trends between faces are barely tested. No measured case had a halogen, a precursor or a large ligand, or was on Mo or a compound.", "That check is of clean faces. Among spectators only two values were checked, water's binding among O on Ru and CO's barrier to burning among O on Rh (with 0.44 of a layer, against the measured 0.5), and the mean absolute error was 0.18 eV (20% of the mean size) in rev-vdW-DF2, 0.33 (37%) in r²SCAN+rVV10, 0.18 (21%) in optB88-vdW and 0.27 (30%) in RPBE. These are too few for a pass.", "A lower arrangement may exist. A fragment that is no step's reactant has seldom had such a start.", "Of 161 random states and tops on covered faces, a search twice as long from another seed found one lower by over 0.1 eV for 29 (18%), by 1.12 eV at most, and only a higher one for 25. It found one for 1 of the 2 that had none.", "In 14 random cases with no spin in the narrower cells, VASP's r²SCAN+rVV10 gave the saddles' heights over their two ends within 0.008 eV of this program's on average (1.0% of their mean size), and 0.04 eV at worst."], "search": "The learned potential PET-MAD relaxed 56 starts, and then 32 changes to the lowest. The starts brought the free molecule down onto the layer or into a hole in it, or took its poses from the clean face, so a lower form may lie behind a barrier. Some were set aside, as it broke up (1 start). Another learned potential relaxed the lowest again. DFT relaxed 5 of the proposed structures.", "reaction": "H2(g) → H2*", "its_energy_eV": {"covered": {"rev-vdW-DF2": -0.49, "r²SCAN+rVV10": -0.66, "optB88-vdW": -0.4, "RPBE": -0.24, "range": "0.42 eV, 94% of their mean size (0.26 eV without RPBE)", "signs": "agree"}, "clean": {"rev-vdW-DF2": -0.52, "r²SCAN+rVV10": -0.69, "optB88-vdW": -0.44, "RPBE": -0.28}}, "rise_from_the_clean_face_eV": {"rev-vdW-DF2": 0.03, "r²SCAN+rVV10": 0.03, "optB88-vdW": 0.04, "RPBE": 0.04, "range": "0.01 eV, of values near zero (0.01 eV without RPBE)", "signs": "too near zero to tell"}, "entrance": "PET-MAD pressed the molecule through the layer onto the slab and lifted it off in several ways, and DFT relaxed only the highest point of the lowest one or two, with the height of its centre held and springs that keep its bonds from stretching far, which can raise it. A point whose layer then moved by over 0.8 Å is passed over, so the easiest way in may be lower. It lay 4.4 Å from the slab, and at -0.05 eV against the free molecule in rev-vdW-DF2. So no clear barrier over the gas was seen, but the potential may hide one further in. The layer moved by up to 0.5 Å in that relaxation, so a point further in may lie higher.", "in_rev-vdW-DF2": {"bonded": "H to 1 Ru (×2)", "bonded_on_the_clean_face": "H to 1 Ru (×2)", "bonds_to_the_slab_Å": {"H1–Ru(s)": [1.72], "H2–Ru(s)": [1.72]}, "own_bonds_Å": {"H1–H2": 0.95}, "bader_charge_e": -0.08, "bader_charges_e": {"H1": -0.04, "H2": -0.05}, "work_function_eV": {"the_layer_alone": 3.92, "with_it": 3.84}, "wavenumbers_cm-1": "121 267 319 799 1768 2123", "to_the_nearest_spectators_Å": ["H2–H(l) 3.52", "H1–H(l) 5.00"], "structure_Å": "H1 0.00 0.00 1.66; H2 -0.32 -0.89 1.68; Ru(s) -0.16 -0.47 0.02; H(l) -0.21 -4.31 2.52; H(l) -0.15 4.95 2.36"}, "notes": ["Some of the clean face's values are from a cell of another width."], "doubts": ["Some of these results are doubtful; see the notes after them."], "notes_on_the_results": {"doubts": ["On PET-MAD 9 of 40 starts of H2* on the clean face broke up, so it may split as it lands. Its state is only the lowest that stayed whole."]}, "run_times": ["a search for a fragment's layers with the learned potential PET-MAD (208 atoms): 3,954 s on 16 vCPUs (AMD EPYC).", "anneals by molecular dynamics, and relaxations with a learned potential, and not DFT (136 atoms): 114 s on one shared H100.", "relaxations with a learned potential, and not DFT, 2 runs (136 to 138 atoms): 2 s each on one shared H100.", "rev-vdW-DF2 relaxation of a slab in our DFT code, 9 runs (136 to 138 atoms): 252 to 2,180 s each on 16 vCPUs (AMD EPYC, Intel Xeon).", "rev-vdW-DF2 single point on a slab in our DFT code, with a search for lower electronic states, 4 runs (136 to 138 atoms): 80 to 2,845 s each on 16 vCPUs (AMD EPYC, Intel Xeon).", "a search for a fragment's poses with the learned potential PET-MAD (102 atoms): 235 s on 16 vCPUs (AMD EPYC).", "a search for a fragment's poses among spectators with the learned potential PET-MAD (138 atoms): 1,041 s on 16 vCPUs (AMD EPYC).", "r²SCAN+rVV10 single point on a slab in our DFT code, with a search for lower electronic states, 3 runs (136 to 138 atoms): 416 to 792 s each on 16 vCPUs (AMD EPYC, Intel Xeon).", "optB88-vdW single point on a slab in our DFT code, with a search for lower electronic states, 3 runs (136 to 138 atoms): 120 to 343 s each on 16 vCPUs (AMD EPYC, Intel Xeon).", "RPBE single point on a slab in our DFT code, with a search for lower electronic states, 3 runs (136 to 138 atoms): 109 to 277 s each on 16 vCPUs (AMD EPYC, Intel Xeon).", "rev-vdW-DF2 force constants of an adsorbate by finite differences in our DFT code (138 atoms): 532 s on 16 vCPUs (Intel Xeon).", "rev-vdW-DF2 relaxation with a molecule's height held in our DFT code, with the learned potential PET-MAD choosing the steps, 2 runs (138 atoms): 230 to 703 s each on 16 vCPUs (AMD EPYC, Intel Xeon)."]}